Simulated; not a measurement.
{"formula": "Li2ZrF6", "space_group": "P-31m", "property": "a first look at the phonon spectrum and its stability", "method": {"name": "harmonic phonons in a learned potential, starting from the crystal as relaxed in r²SCAN", "program": "the learned potential PET-OMat", "settings": {"potential": "PET-OMat"}, "run_in": "PET-OMat", "by_quantity": ["standard entropy: PET-OMat, harmonic, on a structure that the potential relaxed and DFT didn't, at 298 K", "heat capacity: PET-OMat, harmonic, at constant volume, on a structure that the potential relaxed and DFT didn't, at 298 K", "highest phonon at Γ without LO–TO splitting: PET-OMat, harmonic, on a structure that the potential relaxed and DFT didn't"], "in_general": "The potential, and not DFT, relaxes the crystal. Force constants come from moving each atom in a supercell. A potential has no electric fields or spins, so the LO–TO splitting is missing. In PET-MAD, 14 of 217 non-magnetic crystals known at room temperature have imaginary modes, and nine in ten of the stable ones' entropies lie within 8% of measured ones (CRC Handbook; Robie and Hemingway, 1995). The potential gives the forces, and no DFT is run. Our own scripts relax the crystal, and find the force constants and frequencies at the calculated wavevectors. phonopy interpolates, and the scripts sum over its modes."}, "notes": ["Dispersion: every mode's frequency in cm⁻¹ along three lines from Γ, in the reciprocal axes of the conventional cell, up to the wave that doubles the primitive cell. A point with * is interpolated."], "caution": "Some of these results are doubtful; see the notes after them.", "values": {"has_no_imaginary_phonon_by_a_learned_potential": true, "lowest_optical_phonon_at_Γ_(negative_if_imaginary)_by_a_learned_potential_in_cm⁻¹": 157, "highest_phonon_at_Γ_without_the_LO_shift_by_a_learned_potential_in_cm⁻¹": 556, "lowest_phonon_among_the_waves_that_double_the_cell_(negative_if_imaginary)_by_a_learned_potential_in_cm⁻¹": 70, "most_imaginary_phonon_(negative_or_0_if_there_is_none)_by_a_learned_potential_in_cm⁻¹": 0, "top_of_the_phonon_spectrum_by_a_learned_potential_in_cm⁻¹": 611, "mean_phonon_frequency_by_a_learned_potential_in_cm⁻¹": 275, "ratio_of_the_lowest_phonon_gap's_upper_edge_to_its_lower_(1_if_there_is_no_gap)_by_a_learned_potential": 1, "zero-point_energy_by_a_learned_potential_in_meV_per_atom": 51.1, "vibrational_entropy_at_298_K_by_a_learned_potential_in_J/(K·mol_of_atoms)": 23.6, "harmonic_heat_capacity_at_298_K_by_a_learned_potential_in_J/(K·mol_of_atoms)": 21.1}, "structure": {"cell": {"a": 4.951, "c": 4.642}, "sites": [["Li", "2c", "1/3", "2/3", 0], ["Zr", "1b", 0, 0, 0.5], ["F", "6k", 0.3304, 0, 0.2431]], "relaxed_in": "r²SCAN", "starting_structure": "a measured one from the Crystallography Open Database"}, "notes_on_the_results": {"notes": ["Harmonic phonons in the learned potential PET-OMat, which learned PBE, from moving each atom in a supercell at least 13 Å across. The potential itself relaxed the crystal, to 11.52 Å³ per atom, and every value here is for that structure, which DFT didn't relax. The potential has no electric fields, so a polar insulator's LO–TO splitting is missing, and the top of its spectrum may be too low.", "Stability: no mode is imaginary at the wavevectors that were calculated. Between them the interpolation dips to 10i cm⁻¹ in a few modes, which is probably its own error.", "At Γ the optical modes are at 157 (×2), 161, 170 (×2), 191, 223 (×2), 227, 234 (×2), 249, 266 (×2), 288, 288, 344 (×2), 429 (×2), 460 (×2), 474 and 556 cm⁻¹. The whole spectrum's top is 611 cm⁻¹.", "On the zone's boundary, where a wave doubles the cell, the lowest mode at each point is 70 cm⁻¹ at L, 75 cm⁻¹ at M and 92 cm⁻¹ at A. The softest has 67% of its kinetic energy on Zr and 26% on F, and moves the atoms mostly perpendicular to c. Zr moves furthest.", "The spectrum has no gap wider than 6 cm⁻¹.", "The mean frequency is 275 cm⁻¹. By element it is 307 for Li, 220 for Zr and 273 for F. At 298 K the root-mean-square displacement along one axis, averaged over all directions, is 0.160 Å for Li, 0.121 Å for Zr and 0.139 Å for F. No displacement here counts as a value, and each may be far off, since they rest on the longest waves, which the interpolation makes too soft.", "The zero-point energy is 51.1 meV per atom, and the vibrational free energy, with it, is 17 meV per atom at 298 K, −84 at 600 K and −275 at 1000 K. At 298 K the entropy is 23.6 and the heat capacity at constant volume 21.1 J/(K·mol of atoms), which is 85% of 3R. These leave out anharmonicity, thermal expansion and any part of the electrons or spins.", "Along (ζ, 0, 0), ζ = 0: 0 (×3), 157 (×2), 161, 170 (×2), 191, 223 (×2), 227, 234 (×2), 249, 266 (×2), 288, 288, 344 (×2), 429 (×2), 460 (×2), 474, 556; ζ = 1/4*: 32, 51, 66, 139, 155, 162, 165, 184, 195, 202, 215, 222, 234, 237, 258, 258, 284, 293, 303, 353, 379, 421, 454, 466, 494, 524, 555; ζ = 1/2: 75, 101, 106, 126, 131, 159, 165, 180, 191, 197, 221, 227, 237, 240, 255, 256, 282, 282, 293, 342, 388, 426, 436, 494, 502, 560, 566.", "Along (ζ, ζ, 0), ζ = 0: as above; ζ = 1/3*: 97 (×2), 116, 118, 125 (×2), 170, 184, 206 (×2), 220 (×2), 244, 250 (×2), 261, 266 (×2), 317 (×2), 389, 420 (×2), 477, 550 (×2), 570; ζ = 1/2: 75, 101, 106, 126, 131, 159, 165, 180, 191, 197, 221, 227, 237, 240, 255, 256, 282, 282, 293, 342, 388, 426, 436, 494, 502, 560, 566.", "Along (0, 0, ζ), ζ = 0: as above; ζ = 1/4*: 68 (×2), 101, 142 (×2), 158 (×2), 199, 200, 220 (×2), 233, 246, 259 (×2), 269, 273 (×2), 346 (×2), 404, 419 (×2), 472 (×2), 507, 574; ζ = 1/2: 92 (×2), 121 (×2), 133 (×2), 148, 211, 212 (×2), 214, 232, 232, 239, 262 (×2), 275 (×2), 329 (×2), 420 (×2), 440, 471 (×2), 571, 589."], "on_the_method": {"caveats": ["Stability: no mode is imaginary at the wavevectors that were calculated. Between them the interpolation dips to 10i cm⁻¹ in a few modes, which is probably its own error."]}}, "run_times": {"this_calculation": ["The learned potential PET-OMat, relaxation, and finite-displacement phonons in a supercell (216 atoms, 54 displacements): 33 s on 4 vCPUs (Intel Xeon).", "phonopy, phonon spectrum and thermal properties from given force constants (9 atoms): 2 s on 4 vCPUs (Intel Xeon).", "phonopy, phonon dispersion from given force constants (9 atoms): 1 s on 4 vCPUs (Intel Xeon).", "Together these used 2.4 vCPU-minutes."]}}